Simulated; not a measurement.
{"formula": "GdIn3", "space_group": "Pm-3m", "property": "the formation energy and the cohesive energy", "method": {"name": "the RPA on formation and cohesion, starting from the crystal as relaxed in r²SCAN", "program": "VASP 6.6.1", "as_run": ["VASP calculated the energy by the RPA, with exact exchange, on r²SCAN's orbitals, for the structure that r²SCAN relaxed, and moved no atom."], "by_quantity": ["formation energy: RPA; from fcc In"], "in_general": "Exact exchange plus correlation in the random-phase approximation (RPA), on r²SCAN's orbitals, for the relaxed crystal, its elements and most free atoms, without vibrations. It takes metals and magnets. In our tests it missed 41 measured formation enthalpies by 0.05 eV per atom on average, and r²SCAN by 0.07. Twelve light insulators' cohesive energies were 0.1 to 0.4 eV per atom below the measurements in Goldzak et al. (2022). VASP gives the exchange and correlation energies. In a second check, our DFT code repeats them for the crystal and most elements, but no free atom. Our own scripts combine and extrapolate runs with several cutoffs, k-meshes, boxes and frozen cores.", "caveats": ["In our two tests on magnetic alloys the RPA was no surer than r²SCAN: both came within 0.02 eV per atom of CoPt's measured formation enthalpy, and bound FePt about 0.1 too strongly.", "The error is judged from the changes with the k-mesh and from tests against a second program. It leaves out the RPA's own error.", "The RPA's orbitals, r²SCAN's and not PBEsol's, were chosen here partly because they matched measured energies and volumes slightly better, in tests that may have included this crystal."]}, "notes": ["VASP calculated the energy by the RPA, with exact exchange, on r²SCAN's orbitals, for the structure that r²SCAN relaxed, and moved no atom.", "In our two tests on magnetic alloys the RPA was no surer than r²SCAN: both came within 0.02 eV per atom of CoPt's measured formation enthalpy, and bound FePt about 0.1 too strongly.", "The exact exchange has a correction for the frozen outer core of In, from separate runs with and without those shells in the valence.", "The error is judged from the changes with the k-mesh and from tests against a second program. It leaves out the RPA's own error. The calculations went as far as 54 k-points for GdIn₃, with reduced cutoffs on the finest mesh."], "caution": "Some of these results are doubtful; see the notes after them.", "values": {"formation_energy_by_the_RPA_in_eV_per_atom": "-0.48 (from fcc In)", "cohesive_energy_by_the_RPA_in_eV_per_atom": null}, "structure": {"cell": {"a": 4.632}, "sites": [["Gd", "1a", 0, 0, 0], ["In", "3c", 0, 0.5, 0.5]], "relaxed_in": "r²SCAN", "starting_structure": "a calculated one from the Materials Project"}, "notes_on_the_results": {"notes": ["Formation energy by the RPA: −0.48 ± 0.05 eV per atom, from ferromagnetic hcp Gd (space group P6_3/mmc) and fcc In (space group Fm-3m), whose energies were found beforehand. VASP has no atomic dataset made for the empty states of Eu, Gd or Yb, and the error has a rough allowance for that. In our tests on four of their compounds, none with trivalent Eu or Yb, two programs' RPA formation energies differed by up to 0.05 eV per atom. Solid Gd and In are as r²SCAN+rVV10 relaxed them.", "r²SCAN itself gives a formation energy of −0.528 eV per atom, from tetragonal In (space group I4/mmm).", "There is no cohesive energy by the RPA, since this set-up has no energy for a free atom of Gd. r²SCAN itself gives a cohesive energy of 3.33 eV per atom.", "GdIn₃ was run with spin, in the magnetic order that it was relaxed in, and r²SCAN's orbitals give it up to 6.6 μB on an atom."], "on_the_method": {"caveats": ["VASP has no atomic dataset made for the empty states of Eu, Gd or Yb, and the error has a rough allowance for that. In our tests on four of their compounds, none with trivalent Eu or Yb, two programs' RPA formation energies differed by up to 0.05 eV per atom."], "uncertainty_of_the_calculation": {"formation energy": "0.05 eV per atom"}}}, "run_times": {"this_calculation": ["Choice of k-meshes: 1 s on 4 vCPUs (AMD EPYC).", "VASP, r²SCAN ground state, 2 runs (8 atoms, spin-polarised): 2.1 min (12 k-points) and 1.8 h (12×12×12 k-mesh) on 16 vCPUs (Intel Xeon).", "VASP, RPA@r²SCAN total energy with its ground state (8 atoms, 12 k-points, 540 eV cutoff, all bands, 360 eV response cutoff, spin-polarised): 16 h on 32 vCPUs (Intel Xeon).", "VASP, EXX@r²SCAN energy with its ground state, 2 runs (8 atoms, 12 k-points, spin-polarised): 3.9 to 4.7 min each on 16 vCPUs (Intel Xeon).", "VASP, RPA@r²SCAN total energy at reduced cutoffs with its ground state, 3 runs (8 atoms, 400 eV cutoff, bands to 164 eV, 112 eV response cutoff, spin-polarised): from 12 min (12 k-points) to 79 min (54 k-points) on 32 vCPUs (AMD EPYC), summing to 2.2 h.", "Together these used 600 vCPU-hours."]}}